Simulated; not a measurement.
{"formula": "CsCdScF6", "space_group": "Imma", "property": "orbital make-up of the electronic states", "method": {"name": "r²SCAN, with Löwdin's projections of the states", "program": "our DFT code", "known_error": "In our tests on 61 crystals, our DFT code and VASP agreed within 0.05 eV on a centre and 1 point on a share nine times in ten, but another choice of orbitals often changes a share by 10 to 60% of itself, and typically moves a centre by 0.1 eV, or by 0.3 for an early metal's d and 0.7 for a metal's p."}, "notes": ["Our DFT code projects the states on free atoms' orbitals, made orthogonal by Löwdin's method, and our own script averages over energy, so counts and shares are approximate.", "A shell's centre is the mean energy of the middle 80% of its filled states, over all its element's atoms, and its marks are the means around their 10% and 90% points. Its count includes its share of the bonds, so a formally empty shell has one too.", "What a shell has below the lowest energy that is counted, as in the 2s bands of N, O and F, is left out, so its count can be short.", "In our tests against measurement (in arXiv:1505.05245 and arXiv:2007.11150), r²SCAN put the d states of Zn and Cd 1.6 to 3.2 eV too high.", "Energies are from the valence-band top, and states are counted down to −12 eV, or −17 for Cs 5p and Cd 4d. A shell may have gaps between its marks, so its centre is a mean and needn't be a level. Weight in a distant band can pull a mark far out, and the centre too.", "The shares of the highest filled and the lowest empty state are means over any states that are degenerate with them. Those within 0.3 eV can differ, since a flatter band nearby can outweigh that state.", "The empty d shell of Cs isn't projected on, so the other atoms' shares take in part of that weight.", "The d shell of Sc is wide enough to take in part of the neighbours' states, so its weight in the filled states can be too high.", "These states are calculated without spin–orbit coupling, which would split Cs 5p.", "The remaining notes are on the crystal's structure and ground state.", "The gap of a halide in r²SCAN is typically 25 to 35% too narrow, by our tests."], "caution": "Some of these results are doubtful; see the notes after them.", "values": {"filled_shells": {"Cs 5p": {"electrons_per_atom": 6.0, "centre_eV": -5.5, "lower_mark_eV": -5.6, "upper_mark_eV": -5.2}, "Cd 4d": {"electrons_per_atom": 9.9, "centre_eV": -4.79, "lower_mark_eV": -5.4, "upper_mark_eV": -2.1}, "Sc 3d": {"electrons_per_atom": 1.0, "centre_eV": -3.02, "lower_mark_eV": -4.4, "upper_mark_eV": -1.8}, "F 2p": {"electrons_per_atom": 5.7, "centre_eV": -2.11, "lower_mark_eV": -3.8, "upper_mark_eV": -0.9}}, "shares_within_0.3_eV_of_the_valence_band_top_percent": {"F 2p": 75, "Cd 4d": 22, "Sc 3d": 1, "the rest": 2}, "shares_within_0.3_eV_of_the_conduction_band_bottom_percent": {"F 2p": 6, "Sc 3d": 1, "the rest": 93}, "shares_of_the_highest_filled_state_percent": {"F 2p": 75, "Cd 4d": 22, "the rest": 2}, "shares_of_the_lowest_empty_state_percent": {"F 2p": 5, "Sc 3d": 1, "the rest": 94}}, "structure": {"cell": {"a": 7.732, "b": 7.875, "c": 10.976}, "sites": [["Cs", "4e", 0, 0.25, 0.6233], ["Cd", "4c", 0.25, 0.25, 0.25], ["Sc", "4a", 0, 0, 0], ["F", "4e", 0, 0.25, 0.3423], ["F", "4e", 0, 0.25, 0.9583], ["F", "16j", 0.1844, 0.0327, 0.1256]], "relaxed_in": "r²SCAN", "starting_structure": "a calculated one from the Alexandria database"}, "ground_state": {"method": "r²SCAN", "program": "our DFT code", "energy_above_hull_meV_per_atom": 20, "magnetic_order": "none"}, "notes_on_the_results": {"notes": ["The highest energy at which Cs 5p holds most of the states is −5.37 eV, with no empty range between that and the next filled states.", "The rest of the states lies in shells that aren't named, such as most elements' outer s, or in no orbital, as between the atoms. At the conduction-band bottom it is so large that the named shells are a poor description. Most metals' empty p shells aren't projected on, so their neighbours' counts and shares take in part of that weight."]}, "run_times": {"this_property": ["Our DFT code, r²SCAN single point with density of states (18 atoms, 4×4×4 k-mesh, 9×9×9 k-mesh for the density of states): 31 s on 16 vCPUs (Intel Xeon)."]}}